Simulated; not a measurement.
{"formula": "Cu4AuGa2", "space_group": "Immm", "property": "optical response and colour of a metal", "method": {"name": "r²SCAN", "program": "dft", "known_error": "In our tests on 21 metals, its reflectance near 633 nm missed the measured one by 4 percentage points in the median, but by 19 to 28 in copper, TiN and AuAl₂, and in an earlier test by 38 in VN."}, "notes": ["The spectrum is that of independent particles, without local fields or spin–orbit coupling. The free electrons' damping isn't calculated, but taken as 0.1 eV. The transitions between bands are smeared by 0.1 eV, and their lifetimes, which would smooth peaks and dips, are left out.", "A reflectance is a flat surface's at normal incidence, and the colour is that of its mirror reflection in daylight. They and ε are means over polarisations. The film is free-standing and has that mean ε, and the sunlight is AM1.5G. The sphere is far smaller than the wavelength, and a value for a range is a mean over photon energy.", "r²SCAN puts the filled d bands of Cu too high, so any transitions from them begin too low, in a true metal by some tenths of an eV.", "The lowest plasmon is taken as the first energy at which ε₁ rises through zero with an ε₂ under 2, or under 5 if that zero is sharp. The strongest peak of energy loss can lie far higher. Over 8 eV ε₁ often grazes zero, so the plasmon can be many eV wide, and another zero could have counted. Its energy hasn't been tested against measurement."], "structure": {"cell": {"a": 2.838, "b": 4.083, "c": 16.587}, "sites": [["Cu", "4i", 0, 0, 0.2656], ["Cu", "4j", 0.5, 0, 0.1392], ["Au", "2a", 0, 0, 0], ["Ga", "4j", 0.5, 0, 0.394]], "relaxed_in": "r²SCAN", "starting_structure": "a calculated one from the Alexandria database"}, "values": {"unscreened_plasma_energy_of_free_electrons_eV": 7.69, "least_unscreened_plasma_energy_over_polarisations_eV": 6.71, "polarisation_of_plasmon_and_onset": "along b", "lowest_plasmon_eV": 13.61, "interband_onset_eV": null, "reflectance_percent": {"450 nm": 65, "550 nm": 67, "633 nm": 71, "650 nm": 73}, "permittivity_at_633_nm": {"ε1": -13, "ε2": 13}, "interband_ε2": {"0.5 eV": 82, "0.75 eV": 45, "1 eV": 23, "1.25 eV": 19, "1.5 eV": 15, "2 eV": 12, "3 eV": 8.4, "5 eV": 6.4}, "plasmonic_quality_−ε1/ε2_at_633_nm": 0.98, "colour_CIELAB": {"L*": 86, "a*": 1, "b*": 2, "C*": 2}, "sunlight_absorbed_by_an_opaque_piece_percent": 24, "daylight_through_a_10_nm_film_percent": 28, "width_of_hyperbolic_range_eV": 0.0, "absorption_of_a_small_sphere_in_water_um2_per_um3": {"400 to 700 nm": 19, "700 to 1350 nm": 2.7}, "mean_interband_ε2_from_800_to_2500_nm": 32}, "ground_state": {"method": "r²SCAN", "program": "dft", "energy_above_hull_meV_per_atom": 40, "magnetic_order": "none"}, "notes_on_the_results": {"notes": ["The free electrons' plasma energy is 7.69 eV (7.9 along a, 8.3 along b and 6.7 along c). The plasmon is given for light polarised along b, where the crystal conducts best. With the transitions between bands, the lowest plasmon lies at 13.61 eV, where that polarisation's ε₁ rises through zero and ε₂, with the free electrons' part, is 1.2.", "For light polarised along b, the ε₂ of the transitions between bands is already over 1 at 0.3 eV, the lowest energy that is looked at, so no onset is given. A clear window, in which it stays under 1 just above the plasmon, is looked for only where the plasmon lies under 5 eV.", "At 633 nm, by axis, ε is −19 + 10i along a, −12 + 11i along b and −6.2 + 17i along c. Depending on the polarisation, it reflects 81% along a, 72% along b and 59% along c, a contrast of 22 points.", "The absorption of a small sphere of it in water has no strong, clear peak between 0.5 and 5 eV, but rises to 81 μm² per μm³ by 5 eV. The sphere's plasmon needs ε₁ near −3.5 and a small ε₂."]}, "run_times": {"this_property": ["r²SCAN single point with independent-particle optics (7 atoms, 640 k-points, 320-point k-mesh for the optics, 93 bands, k·p interpolation between the k-points): 89 s on 4 vCPUs (AMD EPYC)."]}}